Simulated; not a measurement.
{"formula": "C2H16N2Na4O16P4Zn", "space_group": "P-1", "property": "electric field gradients and quadrupole couplings", "method": {"name": "r²SCAN+rVV10", "program": "dft", "known_error": "In our tests on 74 crystals, 83 quadrupole couplings of various elements lay typically 10% from the measured ones, and within 25% four times in five, though small ones can be far off."}, "notes": ["The gradients are for atoms at rest. Vzz is the tensor's principal value of largest size. A coupling is the size of eQVzz/h, for the isotope's tabulated quadrupole moment Q (Stone, IAEA, INDC(NDS)-0833, 2021). A site's number counts its element's sites in the structure's order.", "Our tests had no ²H, and no ¹⁴N in a molecule. Where water or a CH₃, NH₃ or NH₄ group turns, a measured coupling is an average, and can be far smaller.", "The remaining notes are on the crystal's structure and ground state.", "The gap in r²SCAN+rVV10 is typically 20 to 30% too narrow, by our tests."], "caution": "Some of these results are doubtful; see the notes after them.", "values": {"sites": {"Na1": {"Vzz_1e21_V_per_m2": -0.63, "asymmetry": 0.6, "Vzz_axis": "at 28° to its shortest bond (to O)", "isotope": "23Na", "quadrupole_coupling_size_MHz": 1.58, "highest_NQR_line_MHz": 0.836}, "Na2": {"Vzz_1e21_V_per_m2": -1.31, "asymmetry": 0.26, "Vzz_axis": "towards a neighbouring O", "isotope": "23Na", "quadrupole_coupling_size_MHz": 3.29, "highest_NQR_line_MHz": 1.66}, "Zn": {"Vzz_1e21_V_per_m2": 2.84, "asymmetry": 0.43, "isotope": "67Zn", "quadrupole_coupling_size_MHz": 8.37, "highest_NQR_line_MHz": 2.43}, "C": {"Vzz_1e21_V_per_m2": 3.43, "asymmetry": 0.1}, "P1": {"Vzz_1e21_V_per_m2": -1.69, "asymmetry": 0.81}, "P2": {"Vzz_1e21_V_per_m2": -0.79, "asymmetry": 0.92}, "O1": {"Vzz_1e21_V_per_m2": 8.19, "asymmetry": 0.24, "isotope": "17O", "quadrupole_coupling_size_MHz": 5.07, "highest_NQR_line_MHz": 1.5}, "O2": {"Vzz_1e21_V_per_m2": 7.89, "asymmetry": 0.17, "isotope": "17O", "quadrupole_coupling_size_MHz": 4.88, "highest_NQR_line_MHz": 1.46}, "O3": {"Vzz_1e21_V_per_m2": 7.77, "asymmetry": 0.18, "isotope": "17O", "quadrupole_coupling_size_MHz": 4.81, "highest_NQR_line_MHz": 1.43}, "O4": {"Vzz_1e21_V_per_m2": 8.43, "asymmetry": 0.42, "isotope": "17O", "quadrupole_coupling_size_MHz": 5.22, "highest_NQR_line_MHz": 1.51}, "O5": {"Vzz_1e21_V_per_m2": -12.7, "asymmetry": 0.91, "isotope": "17O", "quadrupole_coupling_size_MHz": 7.84, "highest_NQR_line_MHz": 2.1}, "O6": {"Vzz_1e21_V_per_m2": -13.5, "asymmetry": 0.81, "isotope": "17O", "quadrupole_coupling_size_MHz": 8.38, "highest_NQR_line_MHz": 2.28}, "O7": {"Vzz_1e21_V_per_m2": 8.77, "asymmetry": 0.28, "isotope": "17O", "quadrupole_coupling_size_MHz": 5.43, "highest_NQR_line_MHz": 1.6}, "O8": {"Vzz_1e21_V_per_m2": 7.3, "asymmetry": 0.15, "isotope": "17O", "quadrupole_coupling_size_MHz": 4.52, "highest_NQR_line_MHz": 1.35}, "N": {"Vzz_1e21_V_per_m2": 3.58, "asymmetry": 0.29, "isotope": "14N", "quadrupole_coupling_size_MHz": 1.77, "highest_NQR_line_MHz": 1.46}, "H1": {"Vzz_1e21_V_per_m2": 3.52, "asymmetry": 0.12, "isotope": "2H", "quadrupole_coupling_size_MHz": 0.243, "highest_NQR_line_MHz": 0.19}, "H2": {"Vzz_1e21_V_per_m2": 3.4, "asymmetry": 0.11, "isotope": "2H", "quadrupole_coupling_size_MHz": 0.235, "highest_NQR_line_MHz": 0.183}, "H3": {"Vzz_1e21_V_per_m2": 3.53, "asymmetry": 0.11, "isotope": "2H", "quadrupole_coupling_size_MHz": 0.244, "highest_NQR_line_MHz": 0.189}, "H4": {"Vzz_1e21_V_per_m2": 3.38, "asymmetry": 0.13, "isotope": "2H", "quadrupole_coupling_size_MHz": 0.234, "highest_NQR_line_MHz": 0.183}, "H5": {"Vzz_1e21_V_per_m2": 2.55, "asymmetry": 0.06, "isotope": "2H", "quadrupole_coupling_size_MHz": 0.177, "highest_NQR_line_MHz": 0.135}, "H6": {"Vzz_1e21_V_per_m2": 2.59, "asymmetry": 0.07, "isotope": "2H", "quadrupole_coupling_size_MHz": 0.179, "highest_NQR_line_MHz": 0.138}, "H7": {"Vzz_1e21_V_per_m2": 2.72, "asymmetry": 0.08, "isotope": "2H", "quadrupole_coupling_size_MHz": 0.188, "highest_NQR_line_MHz": 0.145}, "H8": {"Vzz_1e21_V_per_m2": 2.09, "asymmetry": 0.07, "isotope": "2H", "quadrupole_coupling_size_MHz": 0.144, "highest_NQR_line_MHz": 0.111}}}, "structure": {"cell": {"a": 5.499, "b": 6.095, "c": 12.282, "alpha": 92.63, "beta": 93.39, "gamma": 93.92}, "sites": [["Na", "2i", 0.0096, 0.5886, 0.8117], ["Na", "2i", 0.3923, 0.4018, 0.3876], ["Zn", "1a", 0, 0, 0], ["C", "2i", 0.4593, 0.9422, 0.2091], ["P", "2i", 0.1478, 0.8958, 0.2518], ["P", "2i", 0.4992, 0.1976, 0.1377], ["O", "2i", 0.0083, 0.8189, 0.1422], ["O", "2i", 0.0797, 0.1125, 0.3033], ["O", "2i", 0.1396, 0.7027, 0.3279], ["O", "2i", 0.2587, 0.2351, 0.0741], ["O", "2i", 0.2808, 0.8484, 0.5482], ["O", "2i", 0.2929, 0.3106, 0.5603], ["O", "2i", 0.2876, 0.821, 0.9365], ["O", "2i", 0.4358, 0.6248, 0.7721], ["N", "2i", 0.484, 0.2466, 0.8623], ["H", "2i", 0.1471, 0.3243, 0.6014], ["H", "2i", 0.1391, 0.8436, 0.5933], ["H", "2i", 0.2199, 0.8061, 0.4732], ["H", "2i", 0.3066, 0.1511, 0.5516], ["H", "2i", 0.3027, 0.2249, 0.8806], ["H", "2i", 0.407, 0.7442, 0.0658], ["H", "2i", 0.41, 0.0444, 0.7202], ["H", "2i", 0.5045, 0.6048, 0.1778]], "relaxed_in": "r²SCAN+rVV10", "starting_structure": "a measured one from the Crystallography Open Database"}, "ground_state": {"method": "r²SCAN+rVV10", "program": "dft", "energy_above_hull_meV_per_atom": 81, "magnetic_order": "none"}, "notes_on_the_results": {"notes": ["Where the asymmetry is near 1, Vzz's sign and axis say little."]}, "run_times": {"this_property": ["r²SCAN+rVV10 single point with electric field gradients (45 atoms, 108 k-points): 24 s on 16 vCPUs (AMD EPYC)."]}}